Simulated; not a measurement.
{"formula": "C12H9BrN4O", "space_group": "P-1", "property": "orbital make-up of the electronic states", "method": {"name": "r²SCAN+rVV10, with Löwdin's projections of the states", "program": "our DFT code", "known_error": "In our tests on 61 crystals, our DFT code and VASP agreed within 0.05 eV on a centre and 1 point on a share nine times in ten, but another choice of orbitals often changes a share by 10 to 60% of itself, and typically moves a centre by 0.1 eV, or by 0.3 for an early metal's d and 0.7 for a metal's p."}, "notes": ["Our DFT code projects the states on free atoms' orbitals, made orthogonal by Löwdin's method, and our own script averages over energy, so counts and shares are approximate.", "A shell's centre is the mean energy of the middle 80% of its filled states, over all its element's atoms, and its marks are the means around their 10% and 90% points. Its count includes its share of the bonds, so a formally empty shell has one too.", "Energies are from the valence-band top, and states are counted down to −12 eV. A shell may have gaps between its marks, so its centre is a mean and needn't be a level. Weight in a distant band can pull a mark far out, and the centre too.", "The shares of the highest filled and the lowest empty state are means over any states that are degenerate with them. Those within 0.3 eV can differ, since a flatter band nearby can outweigh that state.", "The rest of the states lies in shells that aren't named, such as most elements' outer s, or in no orbital, as between the atoms.", "These states are calculated without spin–orbit coupling, which would split Br 4p.", "The remaining notes are on the crystal's structure and ground state.", "In a crystal of molecules, the gap in r²SCAN+rVV10 was typically 35 to 45% narrower than by G₀W₀ in our tests."], "caution": "Some of these results are doubtful; see the notes after them.", "structure": {"cell": {"a": 5.796, "b": 7.73, "c": 12.692, "alpha": 91.5, "beta": 83.13, "gamma": 78.4}, "sites": [["C", "2i", 0.0332, 0.0171, 0.2734], ["C", "2i", -0.0316, 0.4845, 0.2898], ["C", "2i", 0.0852, 0.9281, 0.3639], ["C", "2i", 0.1722, 0.1303, 0.0991], ["C", "2i", 0.2151, 0.0379, 0.1948], ["C", "2i", 0.1642, 0.4123, 0.3397], ["C", "2i", 0.2134, 0.5724, 0.158], ["C", "2i", 0.248, 0.6684, 0.0585], ["C", "2i", 0.3214, 0.8618, 0.3762], ["C", "2i", 0.4512, 0.97, 0.2094], ["C", "2i", 0.4102, 0.4955, 0.2066], ["C", "2i", 0.5051, 0.8814, 0.2995], ["H", "2i", 0.1096, 0.302, 0.9448], ["H", "2i", 0.0557, 0.087, 0.575], ["H", "2i", 0.2101, 0.5238, 0.6763], ["H", "2i", 0.1492, 0.9249, 0.7357], ["H", "2i", 0.1416, 0.3487, 0.4144], ["H", "2i", 0.3291, 0.1523, 0.0488], ["H", "2i", 0.3127, 0.1724, 0.69], ["H", "2i", 0.412, 0.5004, 0.8295], ["H", "2i", 0.4071, 0.0106, 0.8505], ["O", "2i", 0.4425, 0.6951, 0.0222], ["N", "2i", -0.0073, 0.5654, 0.1991], ["N", "2i", 0.0384, 0.8131, 0.9251], ["N", "2i", 0.0434, 0.7232, 0.0156], ["N", "2i", 0.3854, 0.4163, 0.2981], ["Br", "2i", 0.3984, 0.7467, 0.5013]], "relaxed_in": "r²SCAN+rVV10", "starting_structure": "a measured one from the Crystallography Open Database"}, "values": {"filled_shells": {"C 2p": {"electrons_per_atom": 2.7, "centre_eV": -5.31, "lower_mark_eV": -9.8, "upper_mark_eV": -1.4}, "H 1s": {"electrons_per_atom": 0.7, "centre_eV": -6.39, "lower_mark_eV": -10.5, "upper_mark_eV": -2.9}, "O 2p": {"electrons_per_atom": 4.6, "centre_eV": -3.26, "lower_mark_eV": -6.7, "upper_mark_eV": -0.8}, "N 2p": {"electrons_per_atom": 3.4, "centre_eV": -4.68, "lower_mark_eV": -10.0, "upper_mark_eV": -0.9}, "Br 4p": {"electrons_per_atom": 5.0, "centre_eV": -2.58, "lower_mark_eV": -5.8, "upper_mark_eV": -1.2}}, "shares_within_0.3_eV_of_the_valence_band_top_percent": {"C 2p": 47, "N 2p": 32, "Br 4p": 11, "O 2p": 9, "the rest": 1}, "shares_within_0.3_eV_of_the_conduction_band_bottom_percent": {"C 2p": 55, "N 2p": 33, "O 2p": 8, "Br 4p": 1, "the rest": 3}, "shares_of_the_highest_filled_state_percent": {"C 2p": 47, "N 2p": 31, "Br 4p": 12, "O 2p": 8, "the rest": 1}, "shares_of_the_lowest_empty_state_percent": {"C 2p": 52, "N 2p": 36, "O 2p": 7, "Br 4p": 1, "the rest": 4}}, "ground_state": {"method": "r²SCAN+rVV10", "program": "our DFT code", "energy_above_hull_meV_per_atom": 319, "magnetic_order": "none"}, "notes_on_the_results": {"notes": ["What a shell has below the lowest energy that is counted, as in the 2s bands of N, O and F, is left out, so its count can be short. That limit may run through a band here, so the marks and centres of H 1s and N 2p may depend on it.", "The remaining notes are on the crystal's structure and ground state.", "The crystal's relaxation moved far from the starting structure.", "Its volume ends 7% smaller and its cell's c ends 10% shorter than in the measured structure from which it began. The calculation leaves out thermal and zero-point expansion."]}, "run_times": {"this_property": ["Our DFT code, r²SCAN+rVV10 single point with density of states (54 atoms, 60 k-points, 400-point k-mesh for the density of states): 2.6 min on 16 vCPUs (Intel Xeon)."]}}